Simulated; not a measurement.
{"formula": "Sr2ScAu4Ga3", "space_group": "P-4m2", "property": "Bader charges", "method": {"name": "r²SCAN, with Bader's analysis of the density", "program": "our DFT code", "known_error": "In our tests on over 100 crystals, our DFT code's and VASP's mean charges of an element differed by 0.01 e in the median, and by about 0.3 e at most, in perchlorates, where our DFT code's match a calculation with all the electrons."}, "notes": ["Sites are numbered by element in the order of the structure's list, and are given only where an element's atoms differ by 0.05 e or more.", "A Bader charge is not an oxidation state: in a salt it's usually smaller, and in an alloy it also counts how the atoms share the space.", "Our own script averages the atoms' charges, and gives any maximum of the density on a bond between two like atoms of a non-metal or metalloid to those atoms.", "Electrons between the atoms, as in an electride, count as an atom's unless the density has a maximum there.", "The values leave out spin–orbit coupling."], "structure": {"cell": {"a": 4.482, "c": 11.006}, "sites": [["Sr", "2g", 0, 0.5, 0.2656], ["Sc", "1a", 0, 0, 0], ["Au", "1c", 0.5, 0.5, 0.5], ["Au", "1d", 0, 0, 0.5], ["Au", "2g", 0, 0.5, 0.8547], ["Ga", "1b", 0.5, 0.5, 0], ["Ga", "2g", 0, 0.5, 0.6229]], "relaxed_in": "r²SCAN", "starting_structure": "a calculated one from the Alexandria database"}, "values": {"mean_charges_e": {"Sr": 1.42, "Sc": 1.53, "Au": -1.23, "Ga": 0.19}, "charges_of_unlike_sites_e": {"Au1": -0.88, "Au2": -0.87, "Au3": -1.59, "Ga1": -0.09, "Ga2": 0.33}, "mean_basin_volumes_Å3": {"Sr": 19.2, "Sc": 12.8, "Au": 28.8, "Ga": 18.2}}, "ground_state": {"method": "r²SCAN", "program": "our DFT code", "energy_above_hull_meV_per_atom": 93, "magnetic_order": "none"}, "run_times": {"this_property": ["Our DFT code, r²SCAN single point with Bader charges (10 atoms, 384 k-points): 86 s on 4 vCPUs (Intel Xeon)."]}}